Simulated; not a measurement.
{"formula": "Na2PaSnSe4", "space_group": "P2/m", "property": "Mössbauer parameters", "of": {"nucleus": "119Sn"}, "method": {"name": "r²SCAN+rVV10", "program": "dft", "known_error": "In our tests its isomer shifts missed 27 measured ones by 0.12 mm/s on average, and its splittings were typically a quarter off, and too large for tin(II)."}, "notes": ["The parameters are for atoms at rest. Velocities are for the γ ray of 23.87 keV. The splitting has the sign of eQVzz, for the excited level's tabulated quadrupole moment Q of −132 mb (Stone, IAEA, INDC(NDS)-0833, 2021).", "The hyperfine field rests on the calculated magnetic order, leaves out its orbital and dipolar parts, and isn't given as a value. At Sb in Pd₂MnSb it was 15% too large (Phys. Rev. C 13, OSTI 7362589).", "The isomer shift is against CaSnO₃ or SnO₂, from the density at the nucleus by a straight line that is fitted to the measured shifts of 27 sites. How well it ranks similar crystals hasn't been tested.", "Spin–orbit coupling is left out, which can move the gradients at and beside Pa and Sn. In our tests it moved some heavy elements' by next to nothing, and Bi's in Bi₂Se₃ by over half.", "The gradients are those of the magnetic state, whose order, uneven filling of the orbitals or slight distortion can give a site a gradient or an asymmetry that the structure's symmetry forbids.", "The remaining notes are on the crystal's structure and ground state.", "Few compounds of Pa have been made, so a missing competing phase is likelier than usual.", "A partly filled 5f shell has several states in r²SCAN, and a calculation can end in one that is up to 0.1 eV per atom above the lowest, with another gap and another ranking of the magnetic orders.", "r²SCAN puts the filled 5f levels of protactinium too high and the empty ones too low, so the real gap may be much wider than r²SCAN's.", "r²SCAN+rVV10 can choose the wrong magnetic order, or give one to a crystal that really has none."], "caution": "The crystal's structure or ground state is in some doubt; see the notes after the results.", "values": {"sites": {"Sn": {"isomer_shift_mm_per_s": 3.89, "quadrupole_splitting_mm_per_s": -0.15, "Vzz_1e21_V_per_m2": 1.73, "asymmetry": 0.28, "Vzz_axis": "towards a neighbouring Se", "contact_hyperfine_field_T": null}}}, "structure": {"cell": {"a": 7.175, "b": 4.168, "c": 7.461, "beta": 108.97}, "sites": [["Na", "1a", 0, 0, 0], ["Na", "1f", 0, 0.5, 0.5], ["Pa", "1e", 0.5, 0.5, 0], ["Sn", "1g", 0.5, 0, 0.5], ["Se", "2m", 0.2635, 0, 0.7607], ["Se", "2n", 0.2647, 0.5, 0.2382]], "relaxed_in": "r²SCAN+rVV10", "starting_structure": "a calculated one from the Alexandria database"}, "ground_state": {"method": "r²SCAN+rVV10", "program": "dft", "energy_above_hull_meV_per_atom": 43, "magnetic_order": "ferromagnetic"}, "notes_on_the_results": {"notes": ["At Sn the calculation gives a contact hyperfine field of −9.2 T, counted as positive along the crystal's net spin moment.", "By Löwdin's projections, Sn's valence shell holds 1.91 s and 1.67 p electrons, of which the p orbital along the axis of Vzz holds 0.54 electrons, and the two across it 0.56 each on average. These counts move charge from anions to cations, so they compare only between sites with like neighbours, and to about 0.03 electron. In our tests an imbalance of under 0.2 electron followed the gradient poorly. In a few test crystals an s electron was worth about +3.6 mm/s of shift, and a p electron −0.4.", "The remaining notes are on the crystal's structure and ground state.", "The ground state's moments on protactinium are the spins alone, without the orbital moments that spin–orbit coupling brings. The real moments on protactinium, and their order, may be quite different, or they may vanish."]}, "run_times": {"this_property": ["r²SCAN+rVV10 single point with electric field gradients, 2 runs (8 atoms, spin-polarised): 4.1 min (936 k-points) and 7.2 min (1,936 k-points) on 16 vCPUs (Intel Xeon).", "r²SCAN+rVV10 single point (8 atoms, 480 k-points, spin-polarised): 6.8 min on 16 vCPUs (Intel Xeon).", "Together these used 4.8 vCPU-hours."]}}